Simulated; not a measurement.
{"formula": "Ni(SCN)2", "space_group": "C2/m", "property": "electronic permittivity and Born charges", "method": {"name": "HSE06 perturbation theory, with the ions held, on the structure from r²SCAN+rVV10, in its magnetic order", "program": "dft", "known_error": "In our tests of HSE06 on 15 magnetic insulators, beside four in which it gave no value or didn't finish, the electronic permittivity was typically 6% from the measured one, and no crystal's mean error was much over 10%, except in two compounds of Eu, whose values were 20 and 51% too high, but no tested crystal was made of layers or chains."}, "notes": ["The indices and the reflectance, at normal incidence, hold well below the gap and above the vibrations, and the polarisability is by Clausius and Mossotti's relation. A single permittivity is a mean over directions, and the single index and the reflectance follow from the mean electronic permittivity. The principal indices are listed lowest first, and the birefringence is their spread.", "Tensors have x along a and y in the plane of a and b, and a Born tensor is that of the atom at its site's listed position, with a row for each direction of the field.", "The structure's stability wasn't tested in HSE06.", "The remaining notes are on the crystal's structure and ground state.", "Without a U, the gap in r²SCAN+rVV10 of a compound with moments on an open d shell can be several times too narrow.", "r²SCAN+rVV10 can choose the wrong magnetic order, or give one to a crystal that really has none."], "caution": "Some of these results are doubtful; see the notes after them.", "values": {"electronic_permittivity": 4.15, "refractive_index": 2.04, "principal_refractive_indices": [1.775, 1.945, 2.351], "birefringence": 0.576, "reflectance_below_the_gap": 0.117, "electronic_polarisability_Å3_per_formula_unit": 13.4, "electronic_permittivity_tensor": [[5.52, 0, 0.13], [0, 3.78, 0], [0.13, 0, 3.16]], "born_charges_e": [{"site": "Ni", "mean": 1.8, "tensor": [[2.04, 0, 0.8], [0, 2.19, 0], [0.25, 0, 1.19]]}, {"site": "C", "mean": 0.9, "tensor": [[2.53, 0, -0.52], [0, 0.05, 0], [0.02, 0, 0.13]]}, {"site": "N", "mean": -1.06, "tensor": [[-2.23, 0, 0.34], [0, -0.5, 0], [0.03, 0, -0.45]]}, {"site": "S", "mean": -0.74, "tensor": [[-1.32, 0, -0.22], [0, -0.64, 0], [-0.18, 0, -0.27]]}]}, "structure": {"cell": {"a": 10.399, "b": 3.607, "c": 6.087, "beta": 106.73}, "sites": [["Ni", "2a", 0, 0, 0], ["C", "4i", 0.2347, 0, 0.7869], ["N", "4i", 0.1327, 0, 0.8304], ["S", "4i", 0.3812, 0, 0.7349]], "relaxed_in": "r²SCAN+rVV10", "starting_structure": "a measured one from the Crystallography Open Database"}, "ground_state": {"method": "r²SCAN+rVV10", "program": "dft", "energy_above_hull_meV_per_atom": 313, "magnetic_order": "antiferromagnetic"}, "notes_on_the_results": {"notes": ["Those differ slightly, which adds to the error of any difference between the runs, and can by itself fail a check.", "The field's k-mesh was a little too coarse. So HSE06's response is corrected by half of the change that PBEsol+U shows from that mesh to a converged one, since HSE06's electronic permittivity changed by about that share in our tests. Uncorrected, the mean electronic permittivity is 4.12.", "Light that passes straight through the layers has indices of 1.945 and 2.348, which differ by 0.403.", "Where the gap without exact exchange is narrow or closed, as it is here, HSE06's electronic permittivity can be far off."]}, "run_times": {"this_property": ["HSE06 single point (14 atoms, 25 k-points, spin-polarised): 50 s on 16 vCPUs (Intel Xeon).", "HSE06 DFPT permittivity and Born charges with their ground state (14 atoms, 25 k-points, spin-polarised): 14 min on 32 vCPUs (Intel Xeon).", "PBEsol+U single point (14 atoms, 54 k-points, spin-polarised): 12 s on 4 vCPUs (AMD EPYC).", "PBEsol+U single point (14 atoms, 180 k-points, spin-polarised): 5 s on 16 vCPUs (Intel Xeon).", "PBEsol+U single point with band energies, 3 runs (14 atoms, 180 k-points, spin-polarised): from 6 s (bands at 15 k-points) to 16 s (bands at 104 k-points) on 16 vCPUs (Intel Xeon), summing to 33 s.", "PBEsol+U DFPT permittivity and Born charges with their ground state (14 atoms, 25 k-points, spin-polarised): 44 s on 16 vCPUs (Intel Xeon).", "PBEsol+U DFPT permittivity and Born charges with their ground state (14 atoms, 80 k-points, further k-points of its own for the field's response, spin-polarised): 35 s on 16 vCPUs (Intel Xeon).", "Together these used 8.2 vCPU-hours."]}}